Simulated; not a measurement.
{"formula": "Ga2O3", "space_group": "C2/m", "property": "relaxed structure and ground state", "method": {"name": "PBE+D3", "program": "dft", "in_general": "The crystal is relaxed with density functional theory in a plane-wave PAW code, using PBE+D3, with spin. That is PBE, a GGA functional, with the D3(BJ) correction for dispersion forces. DFT starts from a learned potential's guess (PET-MAD or PET-OMat) where that lies near the starting structure, and from the starting structure too where the guess goes far. A few collinear magnetic orders are tried wherever a moment survives, and the relaxation keeps the starting symmetry unless such an order lowers it. All this is at 0 K, for perfectly ordered crystals, without zero-point energy, spin–orbit coupling or a Hubbard U."}, "values": {"volume_Å3_per_atom": 10.76, "density_g_per_cm3": 5.78, "formation_energy_eV_per_atom": -1.896, "band_gap_eV": 2.15, "least_direct_gap_eV": 2.18, "magnetic_order": "none"}, "structure": {"cell": {"a": 12.353, "b": 3.067, "c": 5.848, "beta": 103.69}, "sites": [["Ga", "4i", 0.0905, 0, 0.2952], ["Ga", "4i", 0.3412, 0, 0.1862], ["O", "4i", 0.1656, 0, 0.609], ["O", "4i", 0.1732, 0, 0.0628], ["O", "4i", 0.4962, 0, 0.7556]], "relaxed_in": "PBE+D3", "starting_structure": "a measured one from the Crystallography Open Database", "before_relaxation": {"space_group": "C2/m", "cell": {"a": 12.214, "b": 3.037, "c": 5.798, "beta": 103.83}, "sites": [["Ga", "4i", 0.0905, 0, 0.2946], ["Ga", "4i", 0.3413, 0, 0.186], ["O", "4i", 0.1645, 0, 0.6098], ["O", "4i", 0.1733, 0, 0.0632], ["O", "4i", 0.4959, 0, 0.7566]]}}, "measured": ["Measured at 273 K: a = 12.214 Å, b = 3.037 Å, c = 5.798 Å and β = 103.83° (Åhman et al., Acta Crystallographica C, 1996; COD 2004987). The relaxed volume is 3.1% larger. In the measured cell, the relaxed fractional coordinates put every atom within 0.02 Å of its measured place."], "notes_on_the_results": {"notes": ["Relaxed Ga₂O₃: space group C2/m, 10 atoms in the primitive cell, 10.76 Å³ per atom, 5.78 g/cm³", "Neighbours: Ga1 has 4 O (3 at 1.85 and 1 at 1.88 Å) [GaO₄ tetrahedron, angles 106 to 119°]. Ga2 has 6 O (3 at 1.96, 1 at 2.03 and 2 at 2.09 Å) [GaO₆ octahedron, angles 81 to 103°]. O1 has 3 Ga (1 at 1.85 and 2 at 1.96 Å). O2 has 4 Ga (1 at 1.88, 1 at 2.03 and 2 at 2.09 Å). O3 has 3 Ga (2 at 1.85 and 1 at 1.96 Å). The shortest Ga–Ga distance is 3.07 Å.", "Formation energy: −1.896 eV per atom, from α-Ga (space group Cmce) and O₂ molecules.", "Magnetism: no moments survive from a start with parallel spins.", "Band gap (PBE+D3): 2.15 eV, indirect, from a point near k = (1, 0.1, −0.5) to Γ. The least direct gap is 2.18 eV, at Γ. Here k is in the reciprocal axes of the conventional cell."]}, "run_times": {"this_calculation": ["PBE+D3 single point, 2 runs (10 atoms): 8 s (405 k-points) and 10 s (96 k-points, spin-polarised) on 4 vCPUs (Intel Xeon).", "PBE+D3 relaxation (10 atoms, 96 k-points, 7 steps): 19 s on 4 vCPUs (Intel Xeon).", "PBE+D3 single point with band energies, 3 runs (10 atoms, 96 k-points): from 4 s (bands at 15 k-points) to 11 s (bands at 34 k-points) on 4 vCPUs (Intel Xeon), summing to 25 s.", "s-dftd3, D3 dispersion energies at several volumes (10 atoms): 1 s on 4 vCPUs (AMD EPYC).", "Together these used 4.2 vCPU-minutes."]}}